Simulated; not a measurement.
{"formula": "La3As5O12", "space_group": "I-43m", "property": "spin–orbit splittings at the band edges", "method": {"name": "r²SCAN with spin–orbit coupling", "program": "dft", "known_error": "In our tests on 11 semiconductors with no atom heavier than tellurium, r²SCAN's split-off energies were typically 5% under the measured ones (in Carrier and Wei, arXiv:cond-mat/0403409), while its gaps are usually too narrow, and its spin splittings have had only one test against measurement (Sakano et al., arXiv:1205.3005)."}, "notes": ["The bands, and so the gap, were made self-consistent with spin–orbit coupling, with no atom moved.", "Coordinates of k are in the reciprocal axes of the conventional cell.", "The remaining notes are on the crystal's structure and ground state.", "The gap in r²SCAN is typically 20 to 30% too narrow, by our tests."], "caution": "The crystal's structure or ground state is in some doubt; see the notes after the results.", "values": {"r²SCAN_gap_without_the_coupling_eV": 3.34, "r²SCAN_gap_with_the_coupling_eV": 3.34, "valence_top_at": "near k = (0.25, 0.25, 0.17)", "conduction_bottom_at": "H", "valence_spin_splitting_meV": 0, "conduction_spin_splitting_meV": 0, "conduction_spin_splitting_coefficient_α_eV_Å": "under 0.05"}, "structure": {"cell": {"a": 10.937}, "sites": [["La", "12d", 0.25, 0.5, 0], ["As", "8c", 0.2556, 0.2556, 0.2556], ["As", "12e", 0.2852, 0, 0], ["O", "24g", 0.0883, 0.0883, 0.3854], ["O", "24g", 0.1421, 0.1421, 0.6745]], "relaxed_in": "r²SCAN", "starting_structure": "a guess, made by putting other elements into a known structure and scaling its cell"}, "ground_state": {"method": "r²SCAN", "program": "dft", "energy_above_hull_meV_per_atom": 88, "magnetic_order": "none"}, "notes_on_the_results": {"notes": ["Without the coupling, neither edge is a threefold level that lies clear of the other bands, so no split-off energy is given.", "Spins at the valence edge: the band's two branches lie within 1 meV of each other. The edge is a valley away from the k-points at which time reversal makes them meet, so it has no linear coefficient.", "Spins at the conduction edge: the band's two branches lie within 1 meV of each other. Near H they have no splitting that is linear in k, or one with a coefficient under 0.05 eV Å.", "The remaining notes are on the crystal's structure and ground state.", "Another structure of this formula, one built by analogy with a form of Gd₃As₅O₁₂, in space group R3m, lies 14 meV per atom below the crystal."]}, "run_times": {"this_property": ["r²SCAN+SOC single point with band energies (40 atoms, 3×3×3 k-mesh, with a search for the band edges over many further k-points): 2.7 min on 16 vCPUs (AMD EPYC)."]}}